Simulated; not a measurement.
{"formula": "Mg6ZnCoO8", "space_group": "P4/mmm", "property": "magnetic ground state among collinear orders", "method": {"name": "r²SCAN+U (U = 2.3 eV on Co)", "program": "dft", "known_error": "On oxides and halides with a U in our tests, it told rightly whether a magnet has a net moment or is an antiferromagnet in 158 of 184, missed measured ordered moments by 0.3 μB on average, and gave an order to 10 of 11 that really have none. Its competing phases and elements may have used any of our builds. Put on one zero, their energies agreed within 0.13 meV per atom in nine of ten, but about one magnetic run in fifty ended in another state."}, "notes": ["The moments are spins alone, and a site's is that within a sphere whose radius is about 0.4 of its atom's shortest bond.", "A label such as O4 counts that element's sites, in the structure's order.", "In our tests on oxides, the gap in r²SCAN with a U missed measured ones by 0.5 eV on average, and was about as often too wide as too narrow."], "caution": "Some of these results are doubtful; see the notes after them.", "structure": {"cell": {"a": 4.221, "c": 8.444}, "sites": [["Mg", "1a", 0, 0, 0], ["Mg", "1b", 0, 0, 0.5], ["Mg", "4i", 0, 0.5, 0.2501], ["Zn", "1c", 0.5, 0.5, 0], ["Co", "1d", 0.5, 0.5, 0.5], ["O", "2e", 0, 0.5, 0.5], ["O", "2f", 0, 0.5, 0], ["O", "2g", 0, 0, 0.2501], ["O", "2h", 0.5, 0.5, 0.25]], "relaxed_in": "r²SCAN+U (U = 2.3 eV on Co)", "starting_structure": "a calculated one from the Materials Project"}, "values": {"magnetic_order": "antiferromagnetic", "kind_of_order_is_decided_in_this_method": true, "net_moment_μB_per_formula_unit": 0.0, "site_moments_μB": {"Co": [2.57, -2.57], "O4": [0.03, -0.03]}, "list_of_orders": [{"order": "the ground state's order (spins opposed in all of the Co–Co pairs at 4.22 Å and none at 8.44 Å)", "energy_meV_per_magnetic_atom": -69}, {"order": "spins opposed in all of the Co–Co pairs at 4.22 Å and all at 8.44 Å", "energy_meV_per_magnetic_atom": -69}, {"order": "spins opposed in half of the Co–Co pairs at 4.22 Å and none at 8.44 Å", "energy_meV_per_magnetic_atom": -37}, {"order": "spins opposed in half of the Co–Co pairs at 4.22 Å and all at 8.44 Å", "energy_meV_per_magnetic_atom": -37}, {"order": "parallel spins", "energy_meV_per_magnetic_atom": 0}]}, "ground_state": {"method": "r²SCAN+U", "program": "dft", "energy_above_hull_meV_per_atom": 12}, "notes_on_the_results": {"notes": ["By their coarse meshes of k-points, the list's energies can be several meV off.", "Spins are opposed in all of the Co–Co pairs at 4.22 Å and in none at 5.97 Å. The spins form alternating (110) layers, 3.0 Å apart. The pairs that O bridges at over 140° are Co–O–Co at 4.22 Å (180°), all opposed.", "This is the lowest state found from seven collinear starts. The list's distances and energies, per Co, are from rougher runs with fewer k-points, on the structure relaxed from parallel spins. With the two compared states relaxed and with the full k-points, this state lies 70 meV per Co below parallel spins. The list leaves out further states, from −0.1 up.", "The electrons with a U may settle in several states, and this is the lowest that a search found in this cell. The orbitals with a U have less symmetry than the starting structure, and the atoms were free to follow. A run that starts from free atoms' orbitals, with high parallel spins, ends instead in a metal. That lies 51 meV per atom above the lowest state that a search of the orbitals finds, with both on a starting guess that a learned potential had relaxed and DFT hadn't."]}}